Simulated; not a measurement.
{"formula": "Li2PbCeBr8", "space_group": "P-1", "property": "orbital make-up of the electronic states", "method": {"name": "r²SCAN+rVV10, with Löwdin's projections of the states", "program": "our DFT code", "known_error": "In our tests on 61 crystals, our DFT code and VASP agreed within 0.05 eV on a centre and 1 point on a share nine times in ten, but another choice of orbitals often changes a share by 10 to 60% of itself, and typically moves a centre by 0.1 eV, or by 0.3 for an early metal's d and 0.7 for a metal's p."}, "notes": ["Our DFT code projects the states on free atoms' orbitals, made orthogonal by Löwdin's method, and our own script averages over energy, so counts and shares are approximate.", "A shell's centre is the mean energy of the middle 80% of its filled states, over all its element's atoms, and its marks are the means around their 10% and 90% points. Its count includes its share of the bonds, so a formally empty shell has one too.", "Energies are from the valence-band top, and states are counted down to −12 eV, or −17 for Pb 6s, Pb 6p, Ce 5d and Br 4p. A shell may have gaps between its marks, so its centre is a mean and needn't be a level. Weight in a distant band can pull a mark far out, and the centre too.", "The shares of the highest filled and the lowest empty state are means over any states that are degenerate with them. Those within 0.3 eV can differ, since a flatter band nearby can outweigh that state.", "The rest of the states lies in shells that aren't named, such as most elements' outer s, or in no orbital, as between the atoms. Most metals' empty p shells aren't projected on, so their neighbours' counts and shares take in part of that weight.", "The d shell of Ce is wide enough to take in part of the neighbours' states, so its weight in the filled states can be too high.", "These states are calculated without spin–orbit coupling, which would split Br 4p, Ce 4f and Pb 6p.", "The remaining notes are on the crystal's structure and ground state.", "r²SCAN leaves the 4f electron of trivalent Ce at the Fermi level, which can make an insulator a metal. A partly filled 4f shell has several states in r²SCAN, and a calculation can end in one that is up to 0.1 eV per atom above the lowest."], "caution": "The crystal's structure or ground state is in some doubt; see the notes after the results.", "values": {"filled_shells": {"Pb 6s": {"electrons_per_atom": 2.0, "centre_eV": -6.35, "lower_mark_eV": -7.5, "upper_mark_eV": -0.5}, "Pb 6p": {"electrons_per_atom": 1.3, "centre_eV": null, "lower_mark_eV": null, "upper_mark_eV": -1.6}, "Ce 5d": {"electrons_per_atom": 2.0, "centre_eV": null, "lower_mark_eV": null, "upper_mark_eV": -1.3}, "Ce 4f": {"electrons_per_atom": 1.0, "centre_eV": -1.18, "lower_mark_eV": -1.9, "upper_mark_eV": -0.5}, "Br 4p": {"electrons_per_atom": 5.4, "centre_eV": -1.61, "lower_mark_eV": -2.8, "upper_mark_eV": -0.6}}, "shares_within_0.3_eV_of_the_valence_band_top_percent": {"Br 4p": 81, "Pb 6s": 12, "Ce 4f": 3, "Ce 5d": 2, "the rest": 1}, "shares_within_0.3_eV_of_the_conduction_band_bottom_percent": {"Ce 4f": 95, "Br 4p": 4}, "shares_of_the_highest_filled_state_percent": {"Br 4p": 75, "Pb 6s": 12, "Ce 4f": 11, "the rest": 1}, "shares_of_the_lowest_empty_state_percent": {"Ce 4f": 100}}, "structure": {"cell": {"a": 6.756, "b": 6.885, "c": 8.737, "alpha": 71.99, "beta": 90.07, "gamma": 78.34}, "sites": [["Li", "2i", 0.4572, 0.349, 0.1741], ["Pb", "1a", 0, 0, 0], ["Ce", "1b", 0, 0, 0.5], ["Br", "2i", 0.0942, 0.2695, 0.2008], ["Br", "2i", 0.1231, 0.2366, 0.6734], ["Br", "2i", 0.3822, 0.7524, 0.542], ["Br", "2i", 0.4165, 0.7372, 0.0696]], "relaxed_in": "r²SCAN+rVV10", "starting_structure": "a calculated one from the Alexandria database"}, "ground_state": {"method": "r²SCAN+rVV10", "program": "our DFT code", "energy_above_hull_meV_per_atom": 42, "magnetic_order": "none"}, "notes_on_the_results": {"notes": ["Part of Pb 6p lies far down, among the s bands, which pull its lower mark down to −13.4 eV, and can pull its centre too, which comes out at −3.57 eV, so neither is given as a value.", "Part of Ce 5d lies far down, among the s bands, which pull its lower mark down to −13.9 eV, and can pull its centre too, which comes out at −3.58 eV, so neither is given as a value.", "The remaining notes are on the crystal's structure and ground state.", "Spin–orbit coupling narrows the gap in r²SCAN+rVV10 little, if at all. In our tests on such compounds of Pb, Bi or Po, that gap was typically 20 to 30% narrower than HSE06's, which may itself be too wide.", "Its Ce comes out tetravalent, with no moment, which is doubtful in a compound without N, O, F or Cl: in our tests Ce was trivalent in all 30 such compounds that had a gap and a measured structure, though most of their formulas ask for that. So the real crystal, if it exists, may have moments on Ce, and then a narrower gap or none, whatever the method's usual error."]}, "run_times": {"this_property": ["Our DFT code, r²SCAN+rVV10 single point with density of states (12 atoms, 100 k-points, 567-point k-mesh for the density of states): 1.7 min on 16 vCPUs (Intel Xeon)."]}}